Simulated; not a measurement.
{"formula": "Ba5Nb4O15", "space_group": "P-3m1", "property": "the band gap in LAK, TASK, mTASK or HLE17, semilocal stand-ins for a hybrid", "method": {"name": "a meta-GGA made for gaps, starting from the crystal as relaxed in r²SCAN", "program": "VASP 6.6.1", "settings": {"functional": "LAK"}, "run_in": "LAK", "in_general": "Each meta-GGA is self-consistent on the ground state's structure and magnetic order, without spin–orbit coupling. Against measured gaps, our mean signed errors for s–p semiconductors and for insulators over 4.5 eV were: TASK +0.1 and −0.5 eV, mTASK +0.4 and +0.5, LAK −0.2 and −2.4, HLE17 −0.3 and −1.7, and r²SCAN −0.6 and −2.5. All were low for oxides with empty d shells, and TASK averaged −0.7 in oxides and fluorides. VASP gives the levels, and our own scripts find the band edges. Any check in GPAW calls Libxc through a wrapper of our own for LAK and HLE17, and makes some of its PAW files afresh."}, "values": {"band_gap_in_LAK_in_eV": 3.35, "excess_of_the_least_direct_gap_over_the_band_gap_in_LAK_in_eV": 0.01}, "structure": {"cell": {"a": 5.811, "c": 11.821}, "sites": [["Ba", "1a", 0, 0, 0], ["Ba", "2d", "1/3", "2/3", 0.2083], ["Ba", "2d", "1/3", "2/3", 0.5708], ["Nb", "2c", 0, 0, 0.317], ["Nb", "2d", "1/3", "2/3", 0.8948], ["O", "3e", 0.5, 0, 0], ["O", "6i", 0.1634, 0.8366, 0.3871], ["O", "6i", 0.1696, 0.8304, 0.8082]], "relaxed_in": "r²SCAN", "starting_structure": "a measured one from the Crystallography Open Database"}, "notes_on_the_results": {"notes": ["Band gap in LAK, by VASP, on the structure that r²SCAN gave: 3.35 eV, indirect, from A to Γ. At their nearest, the two edges' k-points lie 0.27 Å⁻¹ apart. The least direct gap is 3.36 eV, at Γ.", "Band gap in r²SCAN itself, by our DFT code in the ground state: 3.21 eV, indirect, from A to Γ."]}, "run_times": {"this_calculation": ["VASP, LAK ground state and band-edge search (24 atoms, 36 k-points): 9.3 min on 16 vCPUs (AMD EPYC)."]}}